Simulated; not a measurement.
{"property": "core-level binding energies and their shifts (XPS)", "surface": "bare W(110)", "species": "Hf(NEtMe)4 (tetrakis(ethylmethylamido)hafnium), adsorbed whole. 3 of its N are each bonded to 1 W of the surface; 1 of its H is bonded to 1 W of the surface; 1 of its C is bonded to 1 W of the surface.", "structure_from": "r²SCAN+rVV10 in our DFT code relaxed it, after a search with a learned potential. It's the lowest structure found in which the adsorbate stays whole, and its reactions, which may lead lower, weren't searched for. In that functional it lies at -3.90 eV from the clean slab and the free adsorbate.", "series": ["Core levels after adsorption of compounds of Hf on bare W(110), changing the ligands", "Core levels after adsorption of Hf(NEtMe)4 on the close-packed faces of bare metals, changing the metal", "Core levels after adsorption of Hf(NEtMe)4 on the metals, nitrides and oxides that meet in selective deposition, changing the surface"], "slab": "The slab was cut from the bulk crystal, with 4 atomic layers. The lowest 2 are held at the bulk's places. Its pattern was then repeated in a wider cell. Here its cell has 84 W, Hf, 12 C, 4 N and 32 H in all, on 1.48 nm², which makes 0.67 of the added species per nm².", "definition": "A binding energy is the energy that takes one electron out of that atom's core shell, with the other electrons relaxed and the nuclei held, as in the main line of an X-ray photoelectron spectrum (XPS). It counts from the Fermi level. For a shift from a gas, the clean face's work function is added. A shift is this line less the other, so that a positive one is a higher binding energy. Its initial-state part is the change in the depth of the shell's Kohn–Sham level without a hole, and its final-state part is the rest, which is negative where the hole is better screened. Satellites, multiplets and vibrations are left out.", "method": "Plane-wave PAW DFT in VASP 6.6.1, in r²SCAN, RPBE and PBEsol, all on that one structure, with a cutoff of 450 eV, real-space projectors, Gaussian smearing of 0.15 eV, a shifted 3×3 mesh, and the Coulomb kernel cut off across the vacuum. The PAW files are W_sv_GW, Hf_sv_GW, C, N_GW and H. Each energy is the difference of two self-consistent total energies, with and without the hole (ΔSCF). The hole is spherical and has no spin, and the rest of the core is frozen. The runs have no spin. The electron goes to the Fermi level. Our own classical correction, for a charge and its mirror image with the calculated dipole, takes out the repulsion of the hole's periodic images. Charges are Bader's, from critic2, and count the hole's own. They're only a rough guide to a shift, since a hole makes its atom's basin swell, and the border between two atoms of one element moves easily. So a species' gain of Bader electrons overstates what the hole draws from the slab, most of all where its atom is bonded to the surface. A bond here is a distance within about 0.4 Å of the sum of two covalent radii.", "scale": "The calculation gives only differences, so each functional is made to match one measured line of each element, which no shift depends on: Hf 4f7/2 at 14.2 eV from the Fermi level in hafnium (as given by the X-Ray Data Booklet); N 1s at 405.52 eV in NH3 gas (as given by Jana and Herbert, 2023); C 1s at 290.84 eV in CH4 gas (as given by Wang and Chong, 2025); W 4f7/2 at 31.4 eV from the Fermi level in tungsten (as given by the X-Ray Data Booklet).", "known_errors": "Our lab check was on faces of metals, clean and with atoms or small molecules. r²SCAN missed 19 measured shifts of the substrate's own top atoms by 0.07 eV on average, or 20% of their mean size (RPBE by 0.06 eV and PBEsol by 0.06 eV), and by 0.1 at most, and had the right sign in 15 of the 15 of 0.2 eV or more. It missed 34 binding energies by 0.20 eV on average, or 0.05% (RPBE by 0.26 eV and PBEsol by 0.27 eV), and by 0.7 at most. In a change of those from one species or surface to another it missed by 0.29 eV, or 23% of the changes' mean size. That met our own marks. It had no case like this one, with such a species on this sort of substrate, so these values' errors may be larger. A transition metal's own line in a compound is less sure: r²SCAN missed 6 measured shifts of Ti, Cr, Fe and Co between gases by 0.45 eV on average, or 18% (HSE06 by 0.30 eV). The scale of Hf is set in a metallic crystal, and carries over to other materials less well. On such scales r²SCAN's binding energies of gases were off from measurements by -0.1 to +0.1 eV for Sn, -1.2 to -0.3 eV for Ti, -1.1 to -0.3 eV for Cr, +0.3 to +0.4 eV for Fe and +0.2 to +0.9 eV for Co (at most 0.3%), and no other element was tested. A distance between such a line and another element's has that error too, and shifts between like compounds should be surer. On the molecules by which we chose the PAW files, r²SCAN's shifts differed on average from those of all-electron PySCF, whose whole core relaxes, by 0.04 eV for Hf (2%; 3 molecules; 0.25 eV in the final-state part alone), 0.04 eV for N (1%; 8 molecules; 0.02 eV in the final-state part alone), 0.05 eV for C (1%; 10 molecules; 0.03 eV in the final-state part alone) and 0.07 eV for W (1%; 4 molecules; 0.03 eV in the final-state part alone). In tests on Al, Cu or Ru, a line moved by 0.02 eV on average and 0.07 at most with the holes twice as far apart, at the same coverage (6 holes, in PBEsol); by 0.01 eV on average and 0.02 at most with a finer k-mesh (6 holes, in PBEsol); by 0.04 eV on average and 0.14 at most with a cutoff of 600 eV and exact projectors (6 holes, in r²SCAN). At the top of a tall species the holes' distance moved one by 0.11 eV. No thicker slab of a metal was tested. No shift of a surface species from a free molecule was checked against measurements, and such a one also has the error of the face's vacuum level. The lines are for this coverage, and include the field of the species in the other cells. In three PBEsol tests outside metals, a quarter of the coverage moved a line by 0.14 to 0.37 eV, or 14 to 27% of the species' change to the vacuum level. A line also depends on its structure: bonds 0.02 Å shorter moved one molecule's Hf 4f by 0.22 eV.", "substrate": {"about": "Its own lines are of a hole in a supercell of 64 atoms of the bulk crystal, at the slab's calculated lattice. The scales' crystals have lattices of their own, so even a pure metal's line can differ a little from the one that sets its scale.", "binding_energy_eV": {"W 4f7/2": {"r²SCAN": 31.39, "RPBE": 31.39, "PBEsol": 31.39}}, "clean_face's_work_function_eV": {"r²SCAN": 4.92, "RPBE": 4.68, "PBEsol": 4.92}, "work_function_with_the_species_in_r²SCAN_eV": 3.23}, "lines": [{"line": "Hf 4f7/2", "atom": "Hf1", "which_is": "Hf in Hf(NEtMe)4, bonded to 4 N", "atoms_like_it_with_itself": 1, "bond_lengths_ang": {"N": [2.08, 2.15, 2.17, 2.17]}, "height_over_the_clean_face's_outermost_heavy_atom_ang": 2.7, "binding_energy_eV": {"r²SCAN": 15.17, "RPBE": 15.07, "PBEsol": 14.96}, "shifts": [{"from": "free Hf(NEtMe)4's Hf bonded to 4 N", "eV": {"r²SCAN": -0.05, "RPBE": -0.18, "PBEsol": 0.02}, "initial-state_part_in_r²SCAN_eV": 2.31, "final-state_part_in_r²SCAN_eV": -2.36}], "in_r²SCAN": {"bader_charge_without_and_with_the_hole_e": [2.15, 1.86], "species'_gain_of_bader_electrons_with_the_hole": 1.05, "correction_for_the_hole's_images_already_included_eV": 0.0}}, {"line": "N 1s", "atom": "N2", "which_is": "N in Hf(NEtMe)4, bonded to 2 C and Hf, and to W of the surface", "atoms_like_it_with_itself": 3, "bond_lengths_ang": {"C": [1.47, 1.48], "Hf": [2.15], "surface W": [2.36]}, "height_over_the_clean_face's_outermost_heavy_atom_ang": 2.5, "binding_energy_eV": {"r²SCAN": 398.63, "RPBE": 398.66, "PBEsol": 398.8}, "shifts": [{"from": "free Hf(NEtMe)4's N bonded to 2 C and Hf", "eV": {"r²SCAN": 0.8, "RPBE": 0.66, "PBEsol": 0.79}, "initial-state_part_in_r²SCAN_eV": 2.86, "final-state_part_in_r²SCAN_eV": -2.06}], "in_r²SCAN": {"bader_charge_without_and_with_the_hole_e": [-1.28, -1.21], "species'_gain_of_bader_electrons_with_the_hole": 0.59, "range_of_the_like_atoms'_initial-state_shifts_from_this_one_eV": [-0.02, 0.21], "correction_for_the_hole's_images_already_included_eV": -0.01}}, {"line": "C 1s", "atom": "C3", "which_is": "C in Hf(NEtMe)4, bonded to 2 H, N and C, and to W of the surface", "atoms_like_it_with_itself": 1, "bond_lengths_ang": {"H": [1.09, 1.14], "N": [1.47], "C": [1.52], "surface W": [2.73]}, "height_over_the_clean_face's_outermost_heavy_atom_ang": 2.6, "binding_energy_eV": {"r²SCAN": 285.59, "RPBE": 285.57, "PBEsol": 285.59}, "shifts": [{"from": "free Hf(NEtMe)4's C bonded to 2 H, N and C", "eV": {"r²SCAN": -0.33, "RPBE": -0.5, "PBEsol": -0.34}, "initial-state_part_in_r²SCAN_eV": 2.39, "final-state_part_in_r²SCAN_eV": -2.72}], "in_r²SCAN": {"bader_charge_without_and_with_the_hole_e": [0.26, -0.76], "species'_gain_of_bader_electrons_with_the_hole": 0.61, "correction_for_the_hole's_images_already_included_eV": -0.01}}, {"line": "N 1s", "atom": "N4", "which_is": "N in Hf(NEtMe)4, bonded to 2 C and Hf", "atoms_like_it_with_itself": 1, "bond_lengths_ang": {"C": [1.45, 1.45], "Hf": [2.08]}, "height_over_the_clean_face's_outermost_heavy_atom_ang": 4.8, "doubt": "With a hole in every cell the work function is under 2 eV, so the species probably draws too many electrons. In one such test, putting the holes twice as far apart cut those by 30%, and the line by 0.11 eV. The hole draws much of an electron from the slab, although it lies over 4 Å above the surface. That state may be weak in a spectrum, whose main line would then lie higher.", "binding_energy_eV": {"r²SCAN": 398.1, "RPBE": 398.11, "PBEsol": 398.26}, "shifts": [{"from": "free Hf(NEtMe)4's N bonded to 2 C and Hf", "eV": {"r²SCAN": 0.25, "RPBE": 0.09, "PBEsol": 0.23}, "initial-state_part_in_r²SCAN_eV": 1.77, "final-state_part_in_r²SCAN_eV": -1.52}], "in_r²SCAN": {"bader_charge_without_and_with_the_hole_e": [-1.29, -1.19], "species'_gain_of_bader_electrons_with_the_hole": 0.67, "correction_for_the_hole's_images_already_included_eV": -0.12}}, {"line": "C 1s", "atom": "C5", "which_is": "C in Hf(NEtMe)4, bonded to 3 H and N", "atoms_like_it_with_itself": 4, "bond_lengths_ang": {"H": [1.09, 1.1, 1.11], "N": [1.47]}, "height_over_the_clean_face's_outermost_heavy_atom_ang": 2.9, "binding_energy_eV": {"r²SCAN": 285.46, "RPBE": 285.41, "PBEsol": 285.38}, "shifts": [{"from": "free Hf(NEtMe)4's C bonded to 3 H and N (the mean of 4 such atoms, at 290.79 eV in r²SCAN, which lie from 290.73 to 290.92)", "eV": {"r²SCAN": -0.41, "RPBE": -0.6, "PBEsol": -0.46}, "initial-state_part_in_r²SCAN_eV": 1.89, "final-state_part_in_r²SCAN_eV": -2.3}], "in_r²SCAN": {"bader_charge_without_and_with_the_hole_e": [0.28, -0.81], "species'_gain_of_bader_electrons_with_the_hole": 0.55, "range_of_the_like_atoms'_initial-state_shifts_from_this_one_eV": [-0.01, 0.19], "correction_for_the_hole's_images_already_included_eV": -0.01}}, {"line": "C 1s", "atom": "C6", "which_is": "C in Hf(NEtMe)4, bonded to 2 H, N and C", "atoms_like_it_with_itself": 3, "bond_lengths_ang": {"H": [1.1, 1.1], "N": [1.49], "C": [1.52]}, "height_over_the_clean_face's_outermost_heavy_atom_ang": 3.1, "binding_energy_eV": {"r²SCAN": 285.62, "RPBE": 285.58, "PBEsol": 285.57}, "shifts": [{"from": "free Hf(NEtMe)4's C bonded to 2 H, N and C", "eV": {"r²SCAN": -0.27, "RPBE": -0.47, "PBEsol": -0.34}, "initial-state_part_in_r²SCAN_eV": 1.96, "final-state_part_in_r²SCAN_eV": -2.23}], "in_r²SCAN": {"bader_charge_without_and_with_the_hole_e": [0.28, -0.78], "species'_gain_of_bader_electrons_with_the_hole": 0.58, "range_of_the_like_atoms'_initial-state_shifts_from_this_one_eV": [-0.23, 0.08], "correction_for_the_hole's_images_already_included_eV": -0.01}}, {"line": "C 1s", "atom": "C7", "which_is": "C in Hf(NEtMe)4, bonded to 3 H and C", "atoms_like_it_with_itself": 4, "bond_lengths_ang": {"H": [1.09, 1.09, 1.09], "C": [1.53]}, "height_over_the_clean_face's_outermost_heavy_atom_ang": 4.5, "doubt": "With a hole in every cell the work function is under 2 eV, so the species probably draws too many electrons. In one such test, putting the holes twice as far apart cut those by 30%, and the line by 0.11 eV. The hole draws much of an electron from the slab, although it lies over 4 Å above the surface. That state may be weak in a spectrum, whose main line would then lie higher.", "binding_energy_eV": {"r²SCAN": 285.39, "RPBE": 285.39, "PBEsol": 285.34}, "shifts": [{"from": "free Hf(NEtMe)4's C bonded to 3 H and C", "eV": {"r²SCAN": 0.2, "RPBE": 0.01, "PBEsol": 0.15}, "initial-state_part_in_r²SCAN_eV": 1.83, "final-state_part_in_r²SCAN_eV": -1.63}], "in_r²SCAN": {"bader_charge_without_and_with_the_hole_e": [0.0, -1.09], "species'_gain_of_bader_electrons_with_the_hole": 0.55, "range_of_the_like_atoms'_initial-state_shifts_from_this_one_eV": [-0.06, 0.24], "correction_for_the_hole's_images_already_included_eV": -0.08}}, {"line": "W 4f7/2", "atom": "W8", "which_is": "surface W bonded to H and 10 W, and to C of the species", "atoms_like_it_with_itself": 1, "bond_lengths_ang": {"H": [2.11], "W": "2.68 to 3.20", "species C": [2.73]}, "height_over_the_clean_face's_outermost_heavy_atom_ang": 0.0, "binding_energy_eV": {"r²SCAN": 31.16, "RPBE": 31.17, "PBEsol": 31.18}, "shifts": [{"from": "the substrate's own line", "eV": {"r²SCAN": -0.23, "RPBE": -0.22, "PBEsol": -0.21}, "initial-state_part_in_r²SCAN_eV": -0.07, "final-state_part_in_r²SCAN_eV": -0.16}], "in_r²SCAN": {"bader_charge_without_and_with_the_hole_e": [0.03, -0.55], "correction_for_the_hole's_images_already_included_eV": 0.0}}, {"line": "W 4f7/2", "atom": "W9", "which_is": "surface W bonded to 10 W, and to N of the species", "atoms_like_it_with_itself": 3, "bond_lengths_ang": {"W": "2.74 to 3.25", "species N": [2.36]}, "height_over_the_clean_face's_outermost_heavy_atom_ang": 0.2, "binding_energy_eV": {"r²SCAN": 31.29, "RPBE": 31.29, "PBEsol": 31.3}, "shifts": [{"from": "the substrate's own line", "eV": {"r²SCAN": -0.1, "RPBE": -0.1, "PBEsol": -0.1}, "initial-state_part_in_r²SCAN_eV": 0.03, "final-state_part_in_r²SCAN_eV": -0.13}], "in_r²SCAN": {"bader_charge_without_and_with_the_hole_e": [0.14, -0.46], "range_of_the_like_atoms'_initial-state_shifts_from_this_one_eV": [-0.11, 0.04], "correction_for_the_hole's_images_already_included_eV": 0.0}}], "agreement_of_the_functionals": {"shifts_whose_sign_they_agree_on": 5, "shifts_whose_sign_they_disagree_on": 0, "other_shifts_within_0.1_eV_of_zero_in_one_or_more": 4, "their_mean_span": "0.14 eV, or 48% of the shifts' mean size"}, "clean_face's_top_atoms'_binding_energies_in_r²SCAN_eV": ["W bonded to 10 W, 0.0 Å deep: 31.16", "W bonded to 14 W, 2.2 Å deep: 31.40"], "structure": {"about": "In Å, with z along the outward normal. The atoms with lines are numbered, and the rest of the species and the slab's nearest atoms follow.", "cell_ang": [[12.938, 0.0, 0.0], [-5.986, 11.47, 0.0], [0.0, 0.0, 24.0]], "atoms": ["Hf1 0.00 0.00 0.00", "N2 1.11 -1.83 -0.22", "C3 2.60 1.89 -0.11", "N4 -0.02 0.25 2.07", "C5 0.54 -3.11 0.21", "C6 -2.66 1.42 0.37", "C7 2.71 -1.83 1.79", "W8 3.28 2.42 -2.70", "W9 0.97 -1.45 -2.54", "C -0.80 1.88 3.82", "C 0.36 1.19 3.10", "C -0.59 -0.95 2.66", "H -1.36 2.51 3.12", "H -1.49 1.16 4.26", "H -0.43 2.52 4.62", "H 0.98 0.68 3.86", "H 0.99 1.96 2.66", "H -0.84 -1.70 1.90", "H 0.12 -1.44 3.35", "H -1.51 -0.76 3.22", "C 3.17 2.04 1.30", "N 1.16 1.80 -0.32", "C 0.55 3.06 0.13", "H 2.90 1.19 1.92", "H 2.85 2.97 1.79", "H 4.26 2.08 1.21", "H 2.97 2.82 -0.65", "H 3.08 1.01 -0.56", "H 0.78 3.28 1.17", "H -0.53 3.05 0.01", "H 0.96 3.93 -0.45", "C 2.51 -1.77 0.28", "H 2.44 -2.79 2.22", "H 2.14 -1.04 2.30", "H 3.77 -1.67 2.00", "H 2.98 -0.86 -0.11", "H 3.07 -2.61 -0.18", "H -0.51 -3.19 -0.08", "H 0.62 -3.25 1.29", "H 1.08 -3.96 -0.26", "C -4.16 1.57 0.44", "N -2.15 0.17 -0.26", "C -2.90 -0.96 0.29", "H -4.42 2.61 0.67", "H -4.62 0.92 1.19", "H -4.67 1.30 -0.50", "H -2.25 1.48 1.39", "H -2.26 2.27 -0.19", "H -3.91 -1.04 -0.14", "H -3.01 -0.87 1.38", "H -2.40 -1.91 0.06", "W -4.49 1.85 -2.71", "W -1.80 0.24 -2.52", "W 0.54 4.08 -2.71", "W 0.73 1.31 -2.58", "W 1.13 -4.19 -2.72", "W -4.31 -0.90 -2.73", "W 3.47 -0.36 -2.76", "W -1.98 2.96 -2.74", "W 3.65 -3.08 -2.72", "W 4.60 1.58 -4.87", "W 1.89 3.20 -4.86", "W 5.77 3.50 -2.70", "W 3.06 5.15 -2.71", "W -1.57 -2.51 -2.73", "W 2.28 -2.25 -4.87", "W -0.41 -0.59 -4.84", "W 4.41 4.30 -4.87", "W 2.08 0.47 -4.85", "W 5.96 0.75 -2.73", "W -0.22 -3.32 -4.85", "W 5.56 6.21 -2.71"]}, "run_times": ["the ground state of a slab in VASP, in PBEsol and then RPBE and then r²SCAN (133 atoms): 12,874 s on 16 vCPUs (Intel Xeon).", "a core hole of a slab in VASP, in PBEsol and then RPBE and then r²SCAN, 9 runs (133 atoms): 8,978 to 19,533 s each on 16 vCPUs (AMD EPYC, Intel Xeon)."]}